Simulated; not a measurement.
{"formula": "Pt2Zn11", "space_group": "I-43m", "property": "plasma frequency and Fermi velocity", "method": {"name": "r²SCAN", "program": "The DFT code and BoltzTraP2 26.3.1", "known_error": "In our tests on 28 metals, its plasma frequencies missed the measured ones by 13% in the median and were mostly too high, most of all in the magnets Fe and FeSn, at 1.7 and 2.6 times the measured."}, "notes": ["BoltzTraP2 interpolated the bands from 413 irreducible k-points. The sums over the Fermi surface are at 300 K, without spin–orbit coupling. The plasma frequency is Drude's, unscreened. All electrons are taken to have one mean free path λ, which isn't calculated. Correlations that make electrons heavier are left out."], "values": {"plasma_frequency_eV": 4.69, "rms_fermi_velocity_1e5_m_per_s": 11.6, "resistivity_times_mean_free_path_1e-16_ohm_m2": 26.9}, "structure": {"cell": {"a": 9.03}, "sites": [["Pt", "8c", 0.1734, 0.1734, 0.1734], ["Zn", "8c", 0.3909, 0.3909, 0.3909], ["Zn", "12e", 0.3575, 0, 0], ["Zn", "24g", 0.1871, 0.1871, 0.4624]], "relaxed_in": "r²SCAN", "starting_structure": "a calculated one from the Alexandria database"}, "ground_state": {"method": "r²SCAN", "program": "dft", "energy_above_hull_meV_per_atom": 0, "magnetic_order": "none"}, "notes_on_the_results": {"notes": ["On their own k-mesh, these sums have 0.089 states per eV and atom at the Fermi level."]}, "run_times": {"this_property": ["r²SCAN single point with band energies, 9 runs (26 atoms, 5×5×5 k-mesh): from 10 s (bands at 16 k-points) to 3.4 min (bands at 320 k-points) on 16 vCPUs (Intel Xeon), summing to 16 min.", "BoltzTraP2, band interpolation and Boltzmann transport, 5 runs (26 atoms, 7 bands): from 9 s (16 irreducible k-points) to 14 s (413 irreducible k-points) on 4 vCPUs (AMD EPYC), summing to 52 s.", "Together these used 4.4 vCPU-hours."]}}